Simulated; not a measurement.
{"formula": "BaSn2", "space_group": "P-3m1", "property": "pair of antisites", "of": {"defect": "Ba and Sn on each other's sites", "ends_as": "another defect, in which an exchanged atom lies far from the site that it was given", "charge": 0}, "method": {"name": "r²SCAN supercell, relaxed in a fixed cell", "program": "dft", "known_error": "It wasn't checked against measurement; in our tests larger cells changed it by up to 0.52 eV, and may change it by more where the two atoms aren't neighbours or leave their sites."}, "notes": ["Two nearby atoms of unlike elements, from among Ba and Sn, were exchanged in a supercell of 72 atoms that repeats every 11.2 Å, and all atoms were relaxed in the fixed cell.", "The values leave out spin–orbit coupling."], "caution": "The crystal's structure or ground state is in some doubt; see the notes after the results.", "structure": {"cell": {"a": 4.705, "c": 5.623}, "sites": [["Ba", "1a", 0, 0, 0], ["Sn", "2d", "1/3", "2/3", 0.3972]], "relaxed_in": "r²SCAN", "starting_structure": "a measured one from the Crystallography Open Database"}, "values": {"energy_to_exchange_two_nearby_atoms_eV": 2.88}, "ground_state": {"method": "r²SCAN", "program": "dft", "energy_above_hull_meV_per_atom": 0, "magnetic_order": "none"}, "notes_on_the_results": {"notes": ["The cheapest pair is Ba–Sn (3.52 Å), whose exchange takes 2.88 eV.", "The exchanged Ba ends 1.7 Å from the site that it was given, so the energy is that of what the swap turns into, and not of a plain pair of antisites. The distances that shorten by 0.4 Å or more, to under 3.6 Å, are 3 Sn–Sn from 3.52 to 3.04 Å and 1 Sn–Sn from 4.34 to 3.18 Å. In all, 1 Sn and 1 Ba move by 1.5 to 1.7 Å.", "A learned potential (PET-OMat) finds that Ba–Sn (3.52 Å) goes back, so DFT started that pair from the undistorted crystal. Also relaxed: Ba–Sn (4.34 Å), 1.44 eV higher.", "The remaining notes are on the crystal's structure and ground state.", "The ground state's bands, in r²SCAN, touch or overlap only slightly, and that functional can close a real gap."]}, "run_times": {"this_property": ["The learned potential PET-OMat, relaxations of a supercell with an antisite pair, 2 runs (72 atoms, 1 defect position): 42 to 78 s each on 16 vCPUs.", "r²SCAN relaxation in a fixed cell, 4 runs (72 atoms, 2×2×2 k-mesh): from 81 s (5 steps) to 2.3 min (13 steps) on 16 vCPUs (AMD EPYC), summing to 6.7 min.", "r²SCAN single point, 6 runs (72 atoms): from 72 s (2×2×2 k-mesh, spin-polarised) to 96 s (24 k-points) on 16 vCPUs (AMD EPYC), summing to 9.0 min.", "r²SCAN single point, 2 runs (3 atoms): 6 s (192 k-points) and 9 s (576 k-points) on 4 vCPUs (AMD EPYC).", "Together these used 4.7 vCPU-hours.", "Its runs, timed or not, include those on the perfect crystal."]}}